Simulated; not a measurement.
{"formula": "CaHfTi2O7", "space_group": "P-1", "property": "point defect", "of": {"defect": "Ca vacancy", "site": ["Ca", "2i", 0.0002, 0.2451, 0.0095]}, "method": {"name": "r²SCAN supercell at one k-point, searched from several starting structures in PBEsol, corrected for its size, and set against HSE06's band edges", "program": "VASP 6.6.1, with our DFT code for the band edges and the permittivity, and pydefect 0.10.1 for the correction"}, "notes": ["The remaining notes are on the crystal's structure and ground state.", "In a wide-gap oxide of Ti, V, Nb, Ta, Mo or W, the gap in r²SCAN is typically 0 to 15% below the measured edge of absorption, by our tests."], "caution": "Some of these results are doubtful; see the notes after them.", "structure": {"cell": {"a": 7.188, "b": 7.216, "c": 11.335, "alpha": 81.03, "beta": 80.87, "gamma": 60.64}, "sites": [["Ca", "2i", 0.0002, 0.2451, 0.0095], ["Ca", "2i", 0.2527, 0.4995, 0.4998], ["Hf", "2i", 0.2544, 0.9989, 0.4756], ["Hf", "2i", 0.4993, 0.7551, 0.9739], ["Ti", "2i", 0.0838, 0.4774, 0.2531], ["Ti", "2i", 0.1272, 0.8768, 0.2454], ["Ti", "2i", 0.3589, 0.6341, 0.7475], ["Ti", "2i", 0.374, 0.1287, 0.7515], ["O", "2i", 0.0381, 0.882, 0.4178], ["O", "2i", 0.0666, 0.2226, 0.7858], ["O", "2i", 0.0775, 0.838, 0.7825], ["O", "2i", 0.1111, 0.3256, 0.4015], ["O", "2i", 0.1655, 0.3927, 0.1032], ["O", "2i", 0.2111, 0.8764, 0.0706], ["O", "2i", 0.2444, 0.4458, 0.7219], ["O", "2i", 0.2991, 0.5553, 0.2784], ["O", "2i", 0.3397, 0.9248, 0.2933], ["O", "2i", 0.3774, 0.1166, 0.5823], ["O", "2i", 0.3798, 0.705, 0.5734], ["O", "2i", 0.3808, 0.1247, 0.9207], ["O", "2i", 0.3841, 0.5344, 0.9163], ["O", "2i", 0.4438, 0.8353, 0.792]], "relaxed_in": "r²SCAN", "starting_structure": "a guess, made by putting other elements into another crystal's structure, and relaxing or resizing it with learned potentials"}, "values": {"host_band_gap_eV": 4.63, "stable_charges": null, "transition_levels": [{"charges": "+4/+2", "above_valence_band_eV": 0.28, "below_conduction_band_eV": 4.35}, {"charges": "+2/+1", "above_valence_band_eV": 1.05, "below_conduction_band_eV": 3.58}, {"charges": "+1/0", "above_valence_band_eV": null, "below_conduction_band_eV": null}, {"charges": "0/-2", "above_valence_band_eV": null, "below_conduction_band_eV": null}], "formation_energy_with_fermi_level_at_valence_band_top_eV": {"+4": 0.62, "+3": 1.26, "+2": 1.19, "+1": 2.24, "0": null, "-1": 5.01, "-2": 6.06}, "formation_energy_with_fermi_level_in_mid_gap_eV": 1.43, "growth_for_these_energies": {"favours_the_defect": "most", "chemical_potentials_from_elements_at_0_K_eV": {"Ca": -6.25}, "in_equilibrium_with": ["O₂ gas at 1000 K and 1 bar", "solid HfO₂ from the Materials Project", "solid TiO₂ from the Materials Project"]}, "opposite_growth": {"chemical_potentials_from_elements_at_0_K_eV": {"Ca": -2.83}, "in_equilibrium_with": ["solid HfO₂ from the Materials Project", "solid Ti₂O₃ from the Materials Project", "solid CaTiO₃ from the Materials Project"], "adds_to_formation_energy_eV": 3.42}, "unpaired_electrons": {"+4": 0, "+2": 2, "+1": 1, "0": 0, "-2": 0}}, "ground_state": {"method": "r²SCAN", "program": "our DFT code", "energy_above_hull_meV_per_atom": 0, "magnetic_order": "none"}, "notes_on_the_results": {"notes": ["Charges from +4 to −2 were calculated, in a supercell of 132 atoms whose images lie 12.4 Å apart. There, at one mean-value k-point, away from Γ, VASP relaxed 64 defect structures with PBEsol, and then, with r²SCAN, the best at each charge that the defect held. A relaxation stops, often at its first step in the second functional, once it is predicted to gain under 4 meV more in the first or 8 meV in the second, and that gain is counted. One that runs out of steps may have up to 50 meV left. The size correction (after Kumagai and Oba) uses a static permittivity of 37 to 56 by axis. Of two sites it is on the one that is lowest at a charge of −2, by 0.00 eV in PBEsol. Its other charges were started only there, and on another site its levels may differ.", "Aligned by the mean electrostatic potential, HSE06's valence-band top lies 0.68 eV below r²SCAN's, and its conduction-band bottom 0.56 eV above r²SCAN's, whose gap is 3.39 eV with the supercell's settings. These values leave out spin–orbit coupling, which hardly changes the ground state's gap. Unless it is said below, a deep level stays put while those edges move, so its depth changes by that edge's shift.", "The level (+4/+2) takes more than one electron at once (negative U), and there the charge +3 lies 0.35 eV higher.", "At a charge of −2, its 8 nearest O (at first 2.38 to 2.52 Å away) move about 0.15 Å outwards. At a charge of +1, with one unpaired electron and 61% of the atoms' spin on one O, one O atom nearby moves 1.6 Å, and then has 1 O at 1.36 Å. At a charge of +2, with two unpaired electrons and 91% of the atoms' spin on two O, one O atom nearby moves 1.3 Å towards the site, and then has 1 O at 1.23 Å, while one other O atom moves 1.0 Å towards the site. At a charge of +4, one O atom nearby moves 2.2 Å, into the empty site, and then has 2 O at 1.41 to 1.46 Å, while one other O atom moves 1.5 Å towards the site, and 4 atoms have between them formed 3 O–O bonds of 1.41 to 1.46 Å.", "At a charge of 0 it or the atoms near it can rearrange, but the best such structure that was found misses being stable by 0.16 eV where it comes nearest: one O atom nearby moves 1.4 Å, and then has 1 O at 1.48 Å.", "The following capture's numbers are only for information, and aren't settled, since the energy of one of its two charges isn't. At a charge of +1 the defect can capture an electron from the conduction-band bottom, which frees 3.20 eV. The atoms then rearrange, by 9.7 amu^½ Å in mass-weighted distance, and give 1.55 eV to phonons, so the emission peaks at 1.64 eV. Of that relaxation, 0.28 eV is the correction for the cell's size, mostly for the ions' polarisation beyond it. The motion and its forces are only those within the cell. An atom moves by 1.5 Å or more, so that distance is too long if a like site lies nearer. By the forces that set off that motion, the phonons' mean energy is 62 meV, and so the Huang–Rhys factor is 25. That makes the band 0.73 eV wide at half its height in the cold, and 0.80 eV at 300 K. The two states' parabolas cross 0.43 eV up, which is the classical barrier to capture without light. Any error in HSE06's gap passes into these energies. This capture is at the level (+1/0), 1.44 eV above the valence-band top and 3.20 eV below the conduction-band bottom. That isn't among the levels above, since the state at a charge of 0 misses being stable by 0.16 eV where it comes nearest. In that state, one O atom nearby moves 1.4 Å, and then has 1 O at 1.48 Å.", "At a charge of 0 or above, the vacancy's holes can bond the anions around it in many ways. So further starting structures brought those anions together, or moved one towards the empty site. The most promising new structures, if any, were also relaxed in r²SCAN, and count where it finds them clearly lower. A still lower one isn't ruled out. That near the valence-band top, and at so high a charge, (+4/+2) may not lie in the gap at all, given the error of the correction for the cell's size.", "The closed shell at a charge of 0 came out unstable beside a stable open one, from whose structure it wasn't started. So a lower form or spin of it may have been missed, and its energy and levels aren't settled. With the Fermi level at the valence-band top, Hf on Ca's site and a distant vacancy of Hf together cost 3.5 eV less, so there this vacancy may turn into such a pair.", "These numbers aren't settled, and are only for information. The charges that came out stable are +4, +2, +1 and −2. With the Fermi level at the valence-band top, the formation energy came out at 3.68 eV at a charge of 0. Counted from the valence-band top, the runs put the level (+1/−2) at 1.27 eV.", "O₂ is taken as no richer than at 1000 K and 1 bar, and all else is at 0 K. With the Fermi level less than 1.60 eV below the conduction-band bottom its energy is below zero, so it would form until it had pushed the Fermi level back.", "The level (+4/+2) lies inside r²SCAN's own valence band, and would leave the gap if it moved with that edge to HSE06's. By this method, the last hole at a charge of +4 is bound hardly more deeply, if at all, than one that traps itself in the perfect crystal, which gains 0.81 eV with its self-interaction avoided. So it may belong or pass to the host, and that charge may not be stable. Each charge's spin was chosen at a k-point that splits degenerate levels, and in PBEsol unless another came close there, so a higher one may be the true one. Only the nearest neighbours are listed, so longer bonds may be left out. In such a compound of Ti, HSE06's gap may be too wide as well as too narrow, and the levels' depths err with it. The edges' error also passes into the formation energies of charged states, and of those with a shallow or localised carrier."], "on_the_method": {"known_error": "This sort of defect wasn't checked systematically, but donors' levels deeper than 0.1 eV were 0.4 eV from measured ones on average, and anion vacancies' 0.6 eV; formation energies were 0.5 eV off for Schottky and Frenkel pairs, nearly all in halides, and a like calculation of neutral oxygen vacancies was 0.8 eV off."}}, "run_times": {"this_property": ["Our DFT code, r²SCAN single point (44 atoms, 24 k-points): 7 s on 16 vCPUs (AMD EPYC).", "Our DFT code, HSE06 single point with band energies (44 atoms, 12 k-points, bands at 5 k-points): 4.2 min on 16 vCPUs (AMD EPYC).", "Our DFT code, r²SCAN single point with band energies (44 atoms, 48 k-points, bands at 4 k-points): 13 s on 16 vCPUs (AMD EPYC).", "Our DFT code, r²SCAN DFPT Γ-point phonons, permittivity and Born charges with their ground state (44 atoms, 24 k-points, further k-points of its own for the field's response): 12 min on 16 vCPUs (Intel Xeon).", "pydefect, finite-size charge corrections, 61 runs: 2 to 7 s each on 4 vCPUs, summing to 2.6 min.", "Its runs, timed or not, include those on the perfect crystal, and any on an element, but not those behind its hull of competing phases."]}}